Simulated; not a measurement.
{"step": "SiH4* + Cl* → SiH3* + HCl*", "face": "NbSi₂(10-12)", "about": "Part of a network of reactions for the thermal atomic layer deposition of NbSi2 on itself. The slab was cut from the crystal at rev-vdW-DF2's lattice (a = 4.810, c = 6.607 Å), and is 7.6 Å thick, with its lowest 52% of atoms held and Si outermost. In rev-vdW-DF2 it had the lowest surface energy, by only 1 to 3%, of 24 endings of 6 low-index faces that aren't polar, each in its smallest cell, at chemical potentials midway between those of the film's equilibria with its two neighbouring solids. In rev-vdW-DF2's tests of this slab with Cl, CO and an adatom, a finer k-mesh than the energies' moved an energy of adsorption by up to 0.006 eV (0.5%), a wider cell (where the site was the same) by 0.01 eV (1.0%), and more held layers by 0.03 eV (2.5%), where the percentages are of those energies' mean size.", "method": "Plane-wave PAW DFT in our DFT code. rev-vdW-DF2 made the structures and vibrations, from starts that learned potentials proposed, and r²SCAN+rVV10, optB88-vdW and RPBE are single points on those structures. optB88-vdW is close kin to rev-vdW-DF2, so their agreement shows little, and RPBE has no dispersion, so it binds large fragments too weakly. A star marks what is adsorbed. Each fragment is alone in its cell on a clean face, where a film that grows is crowded and rough. Energies are electronic, with no zero-point energy unless they say so. The slab is Nb27Si60, with its lowest 45 atoms held, in a cell of 1.53 nm² by 25 Å, with a dipole correction. Its k-mesh is 2×2 shifted for structures and 3×3 shifted for energies, which are extrapolated from a Gaussian smearing of 0.2 eV. Each energy had a search for lower electronic states. rev-vdW-DF2's also tested for a magnet, and the other methods have spin only where it found one. Wavenumbers are with the slab held still, so by the reduced mass the stretch of a bond to one of its atoms is too low, by up to about half where that atom is much the lighter. Reactants and products are each at their lowest found, and apart, from runs that aren't among those timed here. For a metal complex that any cycle doses, a whole silane, H2, O2, O3 and N2O, that is only among the forms in which it lands from the gas. Atoms count as bonded within 1.22 times the sum of their covalent radii plus 0.1 Å, and hollows of different stacking aren't told apart.", "search": "The learned potential PET-MAD began 18 scans and 40 guesses with the bonds half made, and refined the lowest, which it also tried at 24 other places. Another learned potential climbed from 32 copies of the lowest tops. DFT tried 3 of the lowest paths, and a lower one may exist. Moves between sites and conformers are taken to be faster than the step. One calculator jumped between all these structures, which is the likely cause of any warning on its trajectory's energy.", "known_errors": ["Against 15 barriers of small molecules on Ru, Rh, Ir and NiAl, derived from measurements (three are those of functionals that match molecular beams, one of them RPBE), the mean absolute error was 0.41 eV (46% of the mean size) in rev-vdW-DF2, 0.50 (55%) in r²SCAN+rVV10, 0.35 (39%) in optB88-vdW and 0.16 (18%) in RPBE. On average rev-vdW-DF2 put the 7 from the gas 0.56 eV (77%) too low, the 5 splittings on the surface 0.29 eV (31%) too low and the 3 recombinations 0.28 eV (22%) too high. In rev-vdW-DF2, 29 differences between them of over 0.2 eV (0.87 on average) were 58% off, and 86% had the right sign. So rev-vdW-DF2 missed our pass mark (0.2 eV and 25%, with differences under 50% off and 85% right in sign). RPBE met it. Trends between faces are barely tested. No measured case had a halogen, a precursor or a large ligand, or was on Mo or a silicide.", "A random 162 steps were searched again on PET-MAD alone, about three times as hard and from another seed. In rev-vdW-DF2 its top was over 0.1 eV lower (about 14% of a typical barrier) in 24, and that much higher in 11. Only 10 of the lower ones were converged saddles that lead to the products, and those were at most 0.5 eV lower.", "As a test of the program alone, VASP made r²SCAN+rVV10 single points on the same structures for 1099 steps of smaller fragments without spin. Its barriers differed from our DFT code's by a mean 0.004 eV (0.6% of their mean size), and by at most 0.03."], "outcome": "On the lowest proposed path DFT couldn't converge this step's saddle, so the barrier is only an estimate, which may be too high or too low. The top is no stationary point: DFT relaxed it with its reacting coordinates held where PET-MAD's path was highest, and with springs on any other bond within the adsorbate that was about to part. ", "reaction_energy_eV": {"rev-vdW-DF2": 1.16, "r²SCAN+rVV10": 1.25, "optB88-vdW": 1.04, "RPBE": 0.85, "range": "0.40 eV, 37% of their mean size (0.21 eV without RPBE)", "signs": "agree"}, "in_rev-vdW-DF2": {"apart": {"SiH4*": "Si to 2 Nb and 1 Si; H to 1 Nb (×2)", "Cl*": "Cl to 1 Nb and 1 Si", "HCl*": "no bond to the slab", "SiH3*": "Si to 1 Nb and 1 Si; H to 1 Nb"}, "at_the_top": {"bonds_to_the_slab_Å": {"Si1–Si(s)": [2.35], "Si1–Nb(s)": [2.73], "H3–Si(s)": [1.89], "H4–Nb(s)": [1.95], "Cl6–Nb(s)": [2.65]}, "own_bonds_Å": {"Si1–H2": 1.49, "Si1–H4": 1.67, "Si1–H5": 1.49, "H3–Cl6": 1.59}, "bader_charge_e": -0.54, "bader_charges_e": {"Si1": 1.71, "H2": -0.63, "H3": 0.05, "H4": -0.57, "H5": -0.63, "Cl6": -0.48}, "work_function_eV": {"clean": 4.98, "with_it": 4.8}, "d_band_centre_of_the_bonded_atoms_when_clean_eV": 0.64, "largest_move_of_a_slab_atom_Å": 0.14, "wavenumbers_cm-1": "765i 55 96 140 180 202 299 408 428 547 610 722 818 875 1167 1333 2152 2171", "structure_Å": "Si1 0.00 0.00 1.76; H2 0.61 -1.03 2.65; H3 -1.63 -1.41 1.64; H4 1.33 0.85 1.21; H5 -0.70 1.05 2.54; Cl6 -2.49 -2.71 1.92; Nb(s) 1.14 0.42 -0.68; Si(s) -1.22 -0.77 -0.09; Nb(s) -2.12 -3.18 -0.67"}}, "run_times": ["a search for a fragment's poses with the learned potential PET-MAD (92 atoms): 183 s on 16 vCPUs (AMD EPYC).", "a search for a step's saddles with the learned potential PET-MAD (93 atoms): 2,147 s on 16 vCPUs (AMD EPYC).", "rev-vdW-DF2 search for a saddle and its ends in our DFT code, with the learned potential PET-MAD choosing the steps (93 atoms): 2,875 s on 16 vCPUs (AMD EPYC).", "rev-vdW-DF2 relaxation of a slab in our DFT code (87 atoms): 33 s on 16 vCPUs (AMD EPYC).", "rev-vdW-DF2 single point on a slab in our DFT code, with a search for lower electronic states, 3 runs (87 to 93 atoms): 16 to 418 s each on 16 vCPUs (AMD EPYC).", "r²SCAN+rVV10 single point on a slab in our DFT code, with a search for lower electronic states, 2 runs (87 to 93 atoms): 89 to 306 s each on 16 vCPUs (AMD EPYC, Intel Xeon).", "optB88-vdW single point on a slab in our DFT code, with a search for lower electronic states, 2 runs (87 to 93 atoms): 48 to 58 s each on 16 vCPUs (AMD EPYC).", "RPBE single point on a slab in our DFT code, with a search for lower electronic states, 2 runs (87 to 93 atoms): 24 to 51 s each on 16 vCPUs (AMD EPYC).", "searches for saddles and their ends with a learned potential, and not DFT (93 atoms): 15 s on one shared H100.", "rev-vdW-DF2 force constants of an adsorbate by finite differences in our DFT code (93 atoms): 721 s on 16 vCPUs (AMD EPYC)."]}